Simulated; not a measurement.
{"formula": "Zn2SiO4", "space_group": "I-42d", "property": "Raman spectrum", "method": {"name": "harmonic modes at Γ, from force constants, Born charges and Raman tensors by perturbation theory in r²SCAN, with Placzek's formula for a powder's areas at 532 nm and 300 K, off resonance", "program": "The DFT code, with our own scripts for the modes, their symmetries and their areas", "known_error": "In our tests on 40 insulators, half of 110 measured Raman lines were met within 1.4%, and nine in ten within 7%; the line of largest area was the one that is measured strongest in 8 of 10 crystals (whose spectra we took from memory), and no efficiency was set against a measured one."}, "notes": ["Strongest means of largest area. Widths aren't calculated, and a narrow line may stand taller.", "Only a few kinds of bond are examined in naming a mode's motion, so it may also stretch others.", "The remaining notes are on the crystal's structure and ground state.", "The measured crystal that matches it was made under high pressure, and may be only metastable at normal pressure.", "A real form can lie above another if it is made at high pressure or temperature. DFT can also misrank two forms, as r²SCAN puts rutile above anatase, and hcp Co above bcc.", "The gap in r²SCAN is typically 20 to 30% too narrow, by our tests."], "caution": "The crystal's structure or ground state is in some doubt; see the notes after the results.", "structure": {"cell": {"a": 7.013, "c": 6.441}, "sites": [["Zn", "8d", 0.3438, 0.25, 0.125], ["Si", "4a", 0, 0, 0], ["O", "16e", 0.0151, 0.693, 0.3921]], "relaxed_in": "r²SCAN", "starting_structure": "a measured one from the Crystallography Open Database"}, "values": {"lines_allowed_by_symmetry": 24, "strongest_line_cm-1": 859, "strongest_line_percent_of_area": 62, "strongest_line_efficiency_1e-9_per_cm_per_sr": 32, "total_efficiency_1e-9_per_cm_per_sr": 52, "lines": [{"frequency_cm-1": 104, "symmetry": "E", "area_percent_of_strongest": "<1", "kinetic_energy_and_motion": "Zn 65%, O 28%"}, {"frequency_cm-1": 110, "symmetry": "A1", "area_percent_of_strongest": 23, "kinetic_energy_and_motion": "Zn 77%, O 23%"}, {"frequency_cm-1": 120, "symmetry": "B2", "area_percent_of_strongest": "<1", "kinetic_energy_and_motion": "Zn 76%, O 17%"}, {"frequency_cm-1": 161, "symmetry": "B1", "area_percent_of_strongest": "<1", "kinetic_energy_and_motion": "Zn 73%"}, {"frequency_cm-1": 163, "symmetry": "E", "area_percent_of_strongest": "<1", "kinetic_energy_and_motion": "Zn 58%, O 27%"}, {"frequency_cm-1": 183, "symmetry": "E", "area_percent_of_strongest": "<1", "kinetic_energy_and_motion": "O 54%, Zn 46%"}, {"frequency_cm-1": 239, "symmetry": "A1", "area_percent_of_strongest": 19, "kinetic_energy_and_motion": "O 86%; bends SiO₄ groups"}, {"frequency_cm-1": 256, "symmetry": "B2", "area_percent_of_strongest": "<1", "kinetic_energy_and_motion": "O 56%, Zn 44%"}, {"frequency_cm-1": 260, "symmetry": "E", "area_percent_of_strongest": "<1", "kinetic_energy_and_motion": "O 77%, Zn 16%"}, {"frequency_cm-1": 306, "symmetry": "B1", "area_percent_of_strongest": "<1", "kinetic_energy_and_motion": "O 53%, Zn 24%, Si 23%; shifts SiO₄ groups"}, {"frequency_cm-1": 369, "symmetry": "E", "area_percent_of_strongest": "<1", "kinetic_energy_and_motion": "O 49%, Zn 28%, Si 23%; stretches Zn–O"}, {"frequency_cm-1": 413, "symmetry": "B2", "area_percent_of_strongest": "<1", "kinetic_energy_and_motion": "O 57%, Si 28%, Zn 15%; bends SiO₄ groups"}, {"frequency_cm-1": 417, "symmetry": "E", "area_percent_of_strongest": "<1", "kinetic_energy_and_motion": "O 51%, Si 26%, Zn 23%; stretches Zn–O"}, {"frequency_cm-1": 453, "symmetry": "B1", "area_percent_of_strongest": "<1", "kinetic_energy_and_motion": "O 75%, Si 22%; bends SiO₄ groups"}, {"frequency_cm-1": 477, "symmetry": "A1", "area_percent_of_strongest": 1, "kinetic_energy_and_motion": "O 91%; stretches Zn–O"}, {"frequency_cm-1": 541, "symmetry": "B2", "area_percent_of_strongest": "<1", "kinetic_energy_and_motion": "O 85%; bends SiO₄ groups"}, {"frequency_cm-1": 548, "symmetry": "E", "area_percent_of_strongest": "<1", "kinetic_energy_and_motion": "O 80%, Si 16%; bends SiO₄ groups"}, {"frequency_cm-1": 607, "symmetry": "E", "area_percent_of_strongest": 4, "kinetic_energy_and_motion": "O 88%; bends SiO₄ groups"}, {"frequency_cm-1": 629, "symmetry": "B1", "area_percent_of_strongest": "<1", "kinetic_energy_and_motion": "O 97%; bends SiO₄ groups"}, {"frequency_cm-1": 859, "symmetry": "A1", "area_percent_of_strongest": 100, "kinetic_energy_and_motion": "O 100%; stretches Si–O symmetrically"}, {"frequency_cm-1": 867, "symmetry": "B1", "area_percent_of_strongest": 1, "kinetic_energy_and_motion": "O 61%, Si 39%; stretches Si–O antisymmetrically"}, {"frequency_cm-1": 875, "symmetry": "B2", "area_percent_of_strongest": "<1", "kinetic_energy_and_motion": "O 56%, Si 44%; stretches Si–O antisymmetrically"}, {"frequency_cm-1": 894, "symmetry": "E", "area_percent_of_strongest": 2, "kinetic_energy_and_motion": "O 58%, Si 42%; stretches Si–O antisymmetrically"}, {"frequency_cm-1": 926, "symmetry": "E", "area_percent_of_strongest": 9, "kinetic_energy_and_motion": "O 58%, Si 42%; stretches Si–O antisymmetrically"}], "optical_modes_by_where_symmetry_allows_them": {"Raman": "4A1 + 5B1", "Raman and infrared": "5B2 + 10E", "neither Raman nor infrared": "5A2"}, "mean_electronic_permittivity": 3.22}, "ground_state": {"method": "r²SCAN", "program": "dft", "energy_above_hull_meV_per_atom": 16, "magnetic_order": "none"}, "notes_on_the_results": {"notes": ["In the vibration at 859 cm⁻¹, with the largest move of an atom taken as 0.1 Å, the first-order changes of length include +0.10 Å for Si–O (1.64 Å long) and −0.06 to −0.04 Å for Zn–O (1.96 Å long).", "Polar modes are given at their transverse frequencies, with only the Raman area that is scattered within about 15 cm⁻¹ of those. Their longitudinal and oblique waves scatter at other frequencies, up to 991 cm⁻¹, and are left out of the lines, the total and the shares.", "A separate calculation of its harmonic spectrum, by frozen waves, found no imaginary mode at its own wavevectors.", "The remaining notes are on the crystal's structure and ground state.", "The crystal lies 16 meV per atom above another structure of this formula, a measured one (COD 9007627) in space group R-3."]}, "run_times": {"this_property": ["r²SCAN DFPT Γ-point phonons, permittivity and Born charges with their ground state (14 atoms, 4×4×4 k-mesh, further k-points of its own for the field's response): 22 s on 16 vCPUs (AMD EPYC).", "r²SCAN DFPT Raman tensors and χ⁽²⁾ with their ground state (14 atoms, 3×3×3 k-mesh, 5×5×5 k-mesh for the density and further k-points of its own for the field's response): 37 s on 16 vCPUs (AMD EPYC).", "Together these used 16 vCPU-minutes."]}}